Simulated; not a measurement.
{"formula": "ErH2", "space_group": "Fm-3m", "property": "Bader charges", "method": {"name": "r²SCAN, with Bader's analysis of the density", "program": "our DFT code", "known_error": "In our tests on ten compounds of lanthanides with 4f in the core, our DFT code's charge on the lanthanide was 0.03 to 0.08 e higher than VASP's, and no other element's differed by more."}, "notes": ["A Bader charge is not an oxidation state: in a salt it's usually smaller, and in an alloy it also counts how the atoms share the space.", "Our own script averages the atoms' charges, and gives any maximum of the density on a bond between two like atoms of a non-metal or metalloid to those atoms.", "Electrons between the atoms, as in an electride, count as an atom's unless the density has a maximum there.", "The remaining notes are on the crystal's structure and ground state.", "Er is calculated as trivalent, with its 4f electrons held in the core, so their moment and levels are left out. Its PAW file is pslibrary's, regenerated with an added f projector that was set by agreement with VASP."], "structure": {"cell": {"a": 5.1}, "sites": [["Er", "4a", 0, 0, 0], ["H", "8c", 0.25, 0.25, 0.25]], "relaxed_in": "r²SCAN", "starting_structure": "a measured one from the Crystallography Open Database"}, "values": {"mean_charges_e": {"Er": 1.66, "H": -0.83}, "mean_basin_volumes_Å3": {"Er": 15.9, "H": 8.6}}, "ground_state": {"method": "r²SCAN", "program": "our DFT code", "energy_above_hull_meV_per_atom": 0, "magnetic_order_without_4f_moments": "none"}, "run_times": {"this_property": ["Our DFT code, r²SCAN single point with Bader charges (3 atoms, 18×18×18 k-mesh): 4 s on 4 vCPUs (AMD EPYC)."]}}